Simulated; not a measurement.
{"step": "H in the N vacancy → the vacancy + H on a nearby anion, in a cell of charge +2", "site": "a vacancy of N", "place": "6.2 Å into the GaN from interface 2, the N face, (000-1), of GaN under Al₂O₃", "stack": "Al₂O₃ on GaN(0001)", "series": ["the reactions of one N vacancy (at N64, a vacancy of N) in a stack of Al₂O₃ on GaN(0001), by the reagent", "the step H in the N vacancy → the vacancy + H on a nearby anion, in a cell of charge +2, at the N vacancy of GaN in a stack of Al₂O₃ on GaN(0001), by its depth at interface 1, the Ga face, (0001), of GaN under Al₂O₃"], "model": "The clean cell has 285 atoms and is 11.5 × 11.5 Å in the plane. It repeats 13 Å of GaN and 11 Å of amorphous Al₂O₃, with no vacuum. The cell is a periodic stack of 13 Å of GaN(0001), at its own r²SCAN lattice in the plane, and 11 Å of amorphous Al₂O₃, of about 3.2 g/cm³. The channel's two faces have 14 Ga–O, 12 N–Al, 3 N–H and 1 Ga–H bonds. The film has just enough oxygen to close every shell. The learned potentials NEP89 and PET-MAD melted the film and cooled it over about 110 ps, with restraints that kept the faces' chosen bonds, the layers and a small dipole, and hindered its crystallising. It was chosen from several such quenches for a clean gap and a weak field in the channel, in r²SCAN. r²SCAN made and undid 24 defects in it, to let it settle, and relaxed its atoms and its period. A real interface has many local structures, and this is only one model. The disorder of so small a cell leaves a built-in field of about 0.9 V/nm in the film, in HSE06, which shifts its levels with depth. The Al₂O₃ has partly ordered, following the crystal, with its O in five planes, so it is no true glass, though its band edges are taken as the glass's.", "method": "Plane-wave PAW DFT in our DFT code, with waves that fade out about a cutoff of 510 eV and end at 561, the one k-point (¼, ¼, ¼) and 0.01 eV of Gaussian smearing. A model of springs sketched routes for this step, with its possible partners and the sides from which they meet. A learned potential followed those, and proposed 4 routes. The meta-GGA r²SCAN took a single point at each one's top, and relaxed the ends of each, with all atoms free in a fixed lattice. It ran a climbing-image nudged elastic band of five inner images on 3 of them, and the one with about the lowest top is given, with a preference for the named bonds and for low ends. The screened hybrid HSE06 then relaxed that route's ends and band again. The values in the double range-separated hybrid HISS are single points on HSE06's structures. A charge's periodic images are removed by this study's own solution of Komsa and Pasquarello's model for layered dielectrics. A band edge is the bulk's in the same functional, lined up by the potential in its layer. Every functional's start, top and end were solved with a search for lower electronic states. This is one step at one site of one model, and another mechanism can be lower. The energies have no vibrations, tunnelling or temperature.", "known_errors": "Against 10 measured activation energies of H₂'s reaction with dangling bonds and of the H's loss, with zero-point terms, HSE06 was 0.35 eV off on average (16% of their size). That missed our marks, but beat predicting no change between like cases. The others' mean misses were: HISS 0.36 eV (17%), r²SCAN 0.39 eV (18%). At the Si and Ge of a channel, its barriers counted from H₂ in the gas were on average 0.33 eV too low (21%), and its energies to free an H atom 0.48 eV too high (18%). Some of the measured barriers count from H₂ dissolved in the oxide, which could move that first error by 0.1 eV (6%) either way. Those are all in Si, SiGe, SiC or SiO₂, and no other material's, passivant's or step's energy was checked. In 162 cases drawn at random, a wider search from another seed found a top over 0.1 eV lower in r²SCAN for 11, by up to 1.05 eV (65% of its barrier). In 124 cases, VASP's r²SCAN barrier on the same structures differed by 0.01 eV on average (0.9%).", "notes": ["In r²SCAN another route's end, with the products placed otherwise, lies 0.39 eV under this one's, so the barrier from there is that much higher."], "conventions": "The reaction energy is the end's less the start's. Each is this route's own local minimum, with the reactants or the products side by side, and their lowest form can lie well under it. Atoms keep their numbers in the clean stack, but for added ones and the site's own H, which follow those, and z runs across the layers. Each near atom is given in one periodic image, so a bond may cross the cell's edge. An IAO charge is an atom's charge in our DFT code's intrinsic atomic orbitals. This thin cell's gap is wider than the bulk's, so it can hold a carrier on atoms that it would leave in a thick layer.", "bonds_in_HSE06": {"formed": ["N74–H286"]}, "barrier_eV": {"HSE06": 2.29, "HISS": 2.57, "r²SCAN": 2.23}, "reverse_barrier_eV": {"HSE06": 0.99, "HISS": 1.08, "r²SCAN": 0.88}, "reaction_energy_eV": {"HSE06": 1.3, "HISS": 1.49, "r²SCAN": 1.35}, "agreement_of_the_functionals": {"spread_of_the_barrier": "0.34 eV, or 15% of HSE06's barrier", "all_give_the_reaction_energy_one_sign": true}, "paths": {"HSE06": {"distance_along_it_angstrom": [0.0, 0.49, 0.89, 1.43, 1.85, 2.31, 2.79], "uncorrected_energy_eV": [0.0, 0.09, 0.4, 1.46, 2.29, 1.43, 1.3], "lengths_angstrom": {"N74–H286": [3.2, 2.84, 2.52, 1.99, 1.5, 1.05, 1.03], "Ga79–H286": [2.16, 1.92, 1.82, 1.73, 1.72, 1.9, 2.14]}}, "r²SCAN": {"distance_along_it_angstrom": [0.0, 0.5, 0.89, 1.39, 1.85, 2.28, 2.78], "uncorrected_energy_eV": [0.0, 0.08, 0.39, 1.33, 2.23, 1.5, 1.35], "lengths_angstrom": {"N74–H286": [3.2, 2.84, 2.52, 2.04, 1.49, 1.06, 1.03], "Ga79–H286": [2.14, 1.91, 1.81, 1.7, 1.7, 1.87, 2.14]}}}, "hydrogen's_vibrations_in_r²SCAN": {"moving_atoms_with_all_others_held": ["H286"], "harmonic_modes_per_cm": {"start": [631, 657, 709], "top": ["1374i", 767, 1485], "end": [788, 892, 3116]}, "zero_point_energy_to_add_eV": {"barrier": {"H": 0.016, "D": 0.011}, "reverse_barrier": {"H": -0.158, "D": -0.112}, "reaction_energy": {"H": 0.174, "D": 0.123}}}, "rates": {"about": "Estimates as (kT/h) exp(−barrier/kT), with any zero-point term above, and with no entropy or tunnelling. They are for atoms that already lie as at that end, so the supply of a reactant isn't in them. A barrier under 0.15 eV has none, nor has a path with no top between its ends, or an end that is held or that lies over a dip. The isotope ratio is from the harmonic partition functions of the modes above. An error of 0.1 eV is a factor of 18 at 125 °C, and of 6 at 400 °C.", "forward at 125 °C": {"log10_per_second": {"HSE06": -16.3, "HISS": -19.8, "r²SCAN": -15.5}, "spread_in_decades": 4.3, "rate_over_that_with_D_for_every_moving_H": 1.1}, "forward at 400 °C": {"log10_per_second": {"HSE06": -4.1, "HISS": -6.2, "r²SCAN": -3.7}, "spread_in_decades": 2.5, "rate_over_that_with_D_for_every_moving_H": 1.3}, "reverse at 125 °C": {"log10_per_second": {"HSE06": 2.4, "HISS": 1.2, "r²SCAN": 3.8}, "spread_in_decades": 2.6, "rate_over_that_with_D_for_every_moving_H": 4.0}, "reverse at 400 °C": {"log10_per_second": {"HSE06": 6.9, "HISS": 6.2, "r²SCAN": 7.7}, "spread_in_decades": 1.5, "rate_over_that_with_D_for_every_moving_H": 2.4}}, "electrons_in_HSE06": {"gap of GaN, eV": 3.21, "start": {"iao_charges": {"H286": -0.17, "Ga82": 0.82, "Ga78": 0.83, "Ga79": 0.84, "Ga49": 0.87, "N74": -0.84}, "localised orbitals over the valence edge of GaN": [{"eV": 3.18, "spin": "both", "filling": 0.0, "largest_shares": {"H286": 0.13, "Ga78": 0.12, "Ga82": 0.07, "N73": 0.04}}]}, "top": {"iao_charges": {"H286": 0.16, "Ga82": 0.8, "Ga78": 0.72, "Ga79": 0.71, "Ga49": 0.76, "N74": -0.82}, "localised orbitals over the valence edge of GaN": [{"eV": -0.56, "spin": "both", "filling": 1.0, "largest_shares": {"H286": 0.13, "N74": 0.13, "Ga78": 0.06, "Ga79": 0.05}}, {"eV": 2.41, "spin": "both", "filling": 0.0, "largest_shares": {"Ga82": 0.23, "H286": 0.16, "N74": 0.1, "N68": 0.05}}]}, "end": {"iao_charges": {"H286": 0.3, "Ga82": 0.68, "Ga78": 0.72, "Ga79": 0.67, "Ga49": 0.74, "N74": -0.83}, "localised orbitals over the valence edge of GaN": [{"eV": -0.6, "spin": "both", "filling": 1.0, "largest_shares": {"Ga79": 0.12, "Ga82": 0.11, "Ga78": 0.08, "Ga49": 0.08}}, {"eV": 3.04, "spin": "both", "filling": 0.0, "largest_shares": {"Ga78": 0.14, "Ga82": 0.11, "Ga79": 0.09, "Ga49": 0.04}}]}}, "ends_in_HSE06": {"start": [{"atom": "H286", "bonds_angstrom": {}}, {"atom": "Ga82", "bonds_angstrom": {"N69": 1.895, "N97": 1.896, "N68": 1.897}, "bond_angles_degrees": [113.5, 114.1, 115.1]}, {"atom": "Ga78", "bonds_angstrom": {"N73": 1.889, "N63": 1.894, "N93": 1.902}, "bond_angles_degrees": [114.1, 115.0, 116.2]}, {"atom": "Ga79", "bonds_angstrom": {"N74": 1.889, "N94": 1.89, "N65": 1.891}, "bond_angles_degrees": [115.1, 115.1, 115.3]}, {"atom": "Ga49", "bonds_angstrom": {"N37": 1.878, "N33": 1.88, "N34": 1.88}, "bond_angles_degrees": [116.5, 116.9, 117.4]}, {"atom": "N74", "bonds_angstrom": {"Ga79": 1.889, "Ga89": 1.951, "Ga59": 1.961, "Ga90": 1.986}, "bond_angles_degrees": [102.8, 108.3, 109.1, 109.3, 113.4, 113.6]}], "end": [{"atom": "H286", "bonds_angstrom": {"N74": 1.031}}, {"atom": "Ga82", "bonds_angstrom": {"N97": 1.929, "N69": 1.933, "N68": 1.934}, "bond_angles_degrees": [109.8, 110.0, 110.5]}, {"atom": "Ga78", "bonds_angstrom": {"N63": 1.917, "N93": 1.927, "N73": 1.93}, "bond_angles_degrees": [110.8, 111.9, 113.3]}, {"atom": "Ga79", "bonds_angstrom": {"N65": 1.908, "N94": 1.909, "N74": 2.011}, "bond_angles_degrees": [108.4, 108.6, 114.2]}, {"atom": "Ga49", "bonds_angstrom": {"N37": 1.904, "N33": 1.913, "N34": 1.918}, "bond_angles_degrees": [112.3, 112.5, 113.4]}, {"atom": "N74", "bonds_angstrom": {"H286": 1.031, "Ga79": 2.011, "Ga89": 2.062, "Ga59": 2.079, "Ga90": 2.244}}]}, "near_atoms_in_HSE06_angstrom": {"start": {"H286": [1.65, -0.03, 0.29], "N74": [-1.46, 0.71, 0.19], "Ga79": [0.15, 1.38, 0.93], "Ga78": [1.13, -2.02, 0.93], "Ga89": [-1.93, -1.07, 0.84], "N73": [-0.58, -2.33, 0.19], "Ga59": [-1.48, 0.71, -1.77], "Ga49": [1.63, -0.04, -2.05], "N34": [0.3, 1.25, -2.36], "Ga58": [-0.6, -2.34, -1.77], "N94": [0.3, 1.22, 2.8], "N65": [0.75, 3.02, 0.2], "N33": [1.18, -1.83, -2.4], "N44": [-1.91, -1.07, -2.39], "Ga90": [-2.81, 2.02, 0.84], "N93": [1.17, -1.82, 2.82], "Ga82": [3.54, 0.53, 0.86], "Ga119": [-1.48, 0.69, 3.47], "Ga109": [1.63, -0.03, 3.46], "N63": [2.5, -3.09, 0.17], "N37": [3.4, 0.48, -2.38], "N45": [-2.8, 2.01, -2.33], "N105": [-2.76, 2.0, 2.78], "N97": [3.37, 0.48, 2.75], "Ga76": [-0.59, 4.33, 0.86], "N69": [3.81, 2.27, 0.17], "Ga83": [2.5, 3.55, 0.85], "Ga110": [0.75, 3.02, 3.5], "N68": [4.7, -0.8, 0.16]}, "top, those over 0.1 Å from the start": {"H286": [0.0, 0.0, 0.0], "N74": [-1.35, 0.63, 0.16], "Ga79": [0.33, 1.38, 0.96], "Ga78": [1.12, -1.91, 0.88], "Ga49": [1.59, -0.04, -1.9]}, "end, those over 0.1 Å from the start": {"H286": [-0.69, -0.15, -0.23], "N74": [-1.3, 0.6, 0.15], "Ga79": [0.43, 1.28, 0.9], "Ga78": [1.16, -1.9, 0.9], "Ga89": [-2.0, -1.18, 0.92], "Ga59": [-1.5, 0.75, -1.92], "Ga49": [1.63, -0.03, -1.85], "Ga82": [3.39, 0.49, 0.82]}}, "other_routes_in_r²SCAN": ["Its top lies 0.04 eV over the given one's.", "Its top lies 0.04 eV over the given one's."], "run_times": ["r²SCAN relaxation in our DFT code (285 atoms): 92 s on 16 vCPUs (AMD EPYC).", "r²SCAN single point with a search for lower states in our DFT code (285 atoms): 141 s on 16 vCPUs (AMD EPYC).", "sketches of the reaction's routes from a model of springs: 4 s on 2 vCPUs (Intel Xeon).", "searches for saddles and their ends with a learned potential, and not DFT (285 atoms): 33 s on one shared H100.", "r²SCAN single point in our DFT code, 4 runs (285 atoms): 45 to 101 s each on 16 vCPUs (AMD EPYC, Intel Xeon).", "r²SCAN relaxation of a reaction's end in our DFT code, 7 runs (285 atoms): 85 to 200 s each on 16 vCPUs (AMD EPYC, AMD EPYC 9R45, Intel Xeon).", "r²SCAN relaxation of a reaction's end in our DFT code (285 atoms): 11 s on one H100.", "r²SCAN elastic band in our DFT code, 3 runs (285 atoms): 36 to 48 s each on one H100.", "r²SCAN single point with a search for lower states in our DFT code, 3 runs (285 atoms): 13 to 17 s each on one H100.", "HSE06 relaxation in our DFT code (285 atoms): 342 s on 16 vCPUs (AMD EPYC).", "HSE06 single point with a search for lower states in our DFT code, 4 runs (285 atoms): 611 to 1,346 s each on 32 vCPUs (AMD EPYC, Intel Xeon).", "HSE06 relaxation of a reaction's end in our DFT code, 2 runs (285 atoms): 14 to 24 s each on one H100.", "HSE06 elastic band in our DFT code (285 atoms): 95 s on one H100.", "HISS single point with a search for lower states in our DFT code, 4 runs (285 atoms): 607 to 2,165 s each on 32 vCPUs (AMD EPYC, AMD EPYC 9755, Intel Xeon).", "r²SCAN displacements of hydrogen in our DFT code, 3 runs (285 atoms): 268 to 454 s each on 16 vCPUs (AMD EPYC 9755, Intel Xeon, Intel Xeon 6975P-C)."]}